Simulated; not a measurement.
{"property": "capture of carriers at a defect's level", "host": "Hf₀.₅Zr₀.₅O₂ in hafnia's polar orthorhombic form, with Hf and Zr in alternate (001) planes", "formula": "HfZrO4", "space_group": "Pc", "defect": "Ga on a site of Hf next to Y on a site of Hf", "symbol": "Ga_Hf–Y_Hf", "level": "(-1/-2)", "series": ["Capture at the levels of Ga_Hf–Y_Hf in Hf₀.₅Zr₀.₅O₂ in hafnia's polar orthorhombic form, with Hf and Zr in alternate (001) planes", "Capture at the (-1/-2) level of Ga_Hf in Hf₀.₅Zr₀.₅O₂ in hafnia's polar orthorhombic form, with Hf and Zr in alternate (001) planes, alone and with a neighbouring defect", "Capture at the (-1/-2) level of Y_Hf in Hf₀.₅Zr₀.₅O₂ in hafnia's polar orthorhombic form, with Hf and Zr in alternate (001) planes, alone and with a neighbouring defect"], "method": "Every value is calculated by DFT, and not measured, in our plane-wave PAW DFT code. Each is under its method's name: the screened hybrid HSE06; DD-r²SCAN, which is r²SCAN with a share of 1/ε∞ = 0.205 of unscreened exact exchange; the middle-range hybrid HISS; or plain r²SCAN, whose gap is too narrow. The cell has 144 sites, on r²SCAN's lattice, with one mean-value k-point and smooth cutoffs centred on 510 eV (HSE06 and HISS) and 540 eV (DD-r²SCAN and r²SCAN). Each charge's start came from a search of many sites, shapes and spins in r²SCAN and HSE06, on an earlier build. HSE06 relaxed those starts. To find two states that a downhill path joins, one charge's structure is then given the other charge and relaxed. Each method relaxed both states at those spins, and followed each along the line through the minima, with closed shells kept unpolarised. Lower electronic states were searched for at both minima's structures, and not at the other points. The points take a looser SCF tolerance than the default, which moved a test's energy by under 0.2 meV. Where the carrier leaves its orbital on the defect, the difference of the two curves is extended as a straight line. Levels have Kumagai and Oba's correction (Phys. Rev. B 89, 195205), and count from that method's own band edges. The ions beyond the cell are added, as a second vibration that a point charge displaces, to the relaxation energies, Huang–Rhys factors, light, barriers and cross-sections. Cross-sections follow Alkauskas, Yan and Van de Walle (Phys. Rev. B 90, 075202), on each method's anharmonic curves. All take HSE06's electron–phonon coupling with the bands within 26 meV of the edge, uncorrected for the cell's charge, and a point charge's Sommerfeld factor at HSE06's harmonic mean mass. That analysis is by our own code. There is no spin–orbit coupling, dispersion term, vibrational entropy or narrowing of the gap by vibrations.", "lab_check": {"result": "This kind missed most of the marks that were set before it was compared with measurements. Only its levels passed. The figures are HSE06's, mostly for Si, Ge and GaN, and no gate oxide or silicon nitride was checked.", "levels": "Passed in HSE06 and DD-r²SCAN, and missed in the other two. 55 of 57 were found, and missed by 0.13 eV on average (10% of the gap), and by up to 0.67. DD-r²SCAN's missed by 0.13, HISS's by 0.18 and r²SCAN's by 0.28. Differences within a host missed by 0.14 eV, which is 90% of their mean size, though those over 0.2 eV had the right sign in 93% of pairs. The only three in oxides (Ga₂O₃ and ZnO) were all about 0.4 eV too shallow (34 to 71% of their depth). HSE06's gaps of GaN and AlN are 8% too narrow, and the other hybrids' 5 to 16% too wide. Oxides' gaps may be further off.", "relaxation_energies": "Missed. 20 were too large by 0.17 eV on average (53% of the measured mean), as an offset and not a factor, and the other hybrids' were larger still. In GaN about 0.07 eV of that comes from how the measured ones are defined. Changes within a host were good to 28%, and those over 0.1 eV had the right sign in 96% of pairs. Ten phonon energies were 37% too low, largely as they leave out the ions beyond the cell.", "light": "Missed. All 16 energies were too low, by 0.45 eV on average (17%; DD-r²SCAN's missed by 12% and HISS's by 11%) and by up to 1.3 in ZnO, though changes over 0.2 eV within a host all had the right sign. Ten widths in GaN were within 11% on average, but their order was unreliable.", "cross_sections": "Missed badly. 30 of 44 got a value. The 16 that release under three times their relaxation energy were off by a median factor of 10, and by up to 10⁵. The other 14 were off by a median factor of about 6,000, and by up to 10¹⁰ or more, nearly all too low, as were all 7 at attractive centres.", "barriers": "Missed. The cross-sections' own had a value for only 11, which missed by 0.02 eV on average, or as much as their size. Of the 16 classical barriers on the curves, 8 were under 0.1 eV, and the rest were 0.12 to 2.3 eV. So a high barrier or a small cross-section here doesn't show that the real capture is slow."}, "known_error": "A random sample, of 69 levels of 25 defects, was repeated in HSE06 in a cell about twice as large, at one k-point. In gaps over 2 eV the levels moved by 0.3% of the gap on average, the relaxation energies by 1.5% of their mean and the barriers by 5% of theirs. In narrower gaps those were 1.3%, 7% and 27%, the last mostly in a few cases. Cross-sections typically moved under twofold, but at worst by over 10⁵ (in Ge). By the later, fuller set of those repeats, about one in nine distances between the minima, and one in seven Huang–Rhys factors, moved by 10% or more. Searching 26 crossings in all coordinates changed their barriers by about 20% of their mean, and lowered 5 by over 0.1 eV. In a small cell, VASP's HSE06 repeated 172 sums of the two relaxation energies to 0.3% of their mean in the wider gaps, and to 0.5% in the narrower. In one more it ended in another electronic state, and was 55% higher. A barrier that rests on an extended curve is rough. Searching 61 defects again, with three times the random moves, found a lower state at 7 of their 183 stable charges (4%).", "definitions": "Q is the mass-weighted distance along the straight line from the higher charge's minimum (x = 0) to the lower's (x = 1). A charge's relaxation energy is its energy at the other's structure above its own minimum. Its phonon energy is from the cell's curvature along Q about that minimum, and its Huang–Rhys factor counts the phonons in its relaxation. A barrier on the curves is the least classical energy at which the two states meet, with the carrier at its band's edge. Tunnelling or a crossing off the line can make a real activation energy far lower, and a repulsive centre's field adds to it. Marcus's is (released − λ)²/4λ, for the mean relaxation energy λ, where the two are within twofold. A capture is inverted if it releases more than the final charge's relaxation energy. Light's energies are vertical ones, between the level and that band's edge. They're given where they lie in the gap and both charges keep the carrier on the defect, and don't show that it glows. A width is at half height, for a Gaussian. It takes one vibration along the line for all those in the cell, and so is narrower than they would give wherever soft and stiff ones both take part. A cross-section is for direct capture by many phonons alone, into one final structure, and is the coefficient over √(3kT/m), with the density-of-states mass. It leaves out capture through excited or hydrogen-like states, other vibrations, Auger capture and light, so a real one can be far larger. The carrier is taken to be in its band, though many oxides trap holes by themselves. A host's atom between the sites, with an empty site beside it, has sometimes just swung aside by about 1 Å, with its bonds whole. A small v is a vacancy.", "notes_with_values_in_HSE06_unless_they_name_another_method": ["In this host HSE06 traps a hole with no defect, about 0.35 eV from its band's edge. So a defect binds one only by as much as its level is deeper than that.", "Some of these results are doubtful; see the notes after them."], "band_gap_eV": {"HSE06": 5.62, "DD-r²SCAN": 6.33, "HISS": 6.49, "r²SCAN": 4.47}, "level_above_valence_band_eV": {"HSE06": 1.13, "DD-r²SCAN": 1.56, "HISS": 1.69, "r²SCAN": 0.49}, "distance_between_the_minima_u½Å": {"HSE06": 2.94, "DD-r²SCAN": 3.09, "HISS": 3.22, "r²SCAN": 2.56}, "longest_move_of_an_atom_Å": {"HSE06": 0.21, "DD-r²SCAN": 0.22, "HISS": 0.24, "r²SCAN": 0.17}, "part_of_each_relaxation_energy_from_ions_beyond_the_cell_eV": 0.29, "states": [{"charge": -1, "net_spin_μB": 1, "structure_in_HSE06": "One Y lies on a 7-fold site of Hf, with 7 O at 2.15 to 2.51 Å. One Ga lies on a 7-fold site of Hf, with 6 O at 1.96 to 2.08 Å. Those two atoms are 3.96 Å apart.", "relaxation_is_a_rough_one_from_an_extended_curve_in": "HSE06 and r²SCAN", "relaxation_energy_eV": {"HSE06": 1.18, "DD-r²SCAN": 1.26, "HISS": 1.48, "r²SCAN": 0.9}, "phonon_energy_meV": {"HSE06": 31, "DD-r²SCAN": 31, "HISS": 31, "r²SCAN": 29}, "Huang_Rhys_factor": {"HSE06": 33.0, "DD-r²SCAN": 35.0, "HISS": 42.0, "r²SCAN": 25.0}}, {"charge": -2, "net_spin_μB": 0, "structure_in_HSE06": "One Y lies on a 7-fold site of Hf, with 7 O at 2.15 to 2.40 Å. One Ga lies on a 7-fold site of Hf, with 6 O at 1.91 to 2.22 Å. Those two atoms are 3.74 Å apart.", "relaxation_energy_eV": {"HSE06": 1.45, "DD-r²SCAN": 1.43, "HISS": 1.51, "r²SCAN": 1.23}, "phonon_energy_meV": {"HSE06": 35, "DD-r²SCAN": 34, "HISS": 34, "r²SCAN": 35}, "Huang_Rhys_factor": {"HSE06": 37.0, "DD-r²SCAN": 38.0, "HISS": 40.0, "r²SCAN": 30.0}}], "electron_capture": {"reaction": "Ga_Hf–Y_Hf(-1) + e⁻ → Ga_Hf–Y_Hf(-2)", "centre": "repulsive", "energy_released_eV": {"HSE06": 4.49, "DD-r²SCAN": 4.78, "HISS": 4.8, "r²SCAN": 3.97}, "Marcus's_barrier_eV": {"HSE06": 1.91, "DD-r²SCAN": 2.18, "HISS": 1.83, "r²SCAN": 1.98}, "emitted_light_eV": {"HSE06": 3.04, "DD-r²SCAN": 3.34, "HISS": 3.29, "r²SCAN": 2.74}, "its_width_at_0_K_eV": {"HSE06": 0.6, "DD-r²SCAN": 0.57, "HISS": 0.57, "r²SCAN": 0.59}, "absorbed_light_that_frees_the_carrier_eV": {"DD-r²SCAN": 6.04, "HISS": 6.28}, "doubts_on_the_cross_section": "In HSE06 the capture releases over three times its relaxation energy, where one vibration gives far too little, and other routes usually take over.", "direct_multiphonon_cross_section_at_300_K_cm²": {"HSE06": "under 1e-24", "DD-r²SCAN": "under 1e-24", "HISS": "under 1e-24", "r²SCAN": "under 1e-24"}, "in_HSE06": {"coupling_eV_per_u½Å": 0.014, "coupling_taken_at": "Ga_Hf–Y_Hf(-1)", "Sommerfeld_factor_at_300_K": 0.015}}, "hole_capture": {"reaction": "Ga_Hf–Y_Hf(-2) + h⁺ → Ga_Hf–Y_Hf(-1)", "centre": "attractive", "energy_released_eV": {"HSE06": 1.13, "DD-r²SCAN": 1.56, "HISS": 1.69, "r²SCAN": 0.49}, "barrier_rests_on_an_extended_curve_in": "HSE06, DD-r²SCAN, HISS and r²SCAN", "barrier_on_the_curves_eV": {"HSE06": 0.0, "DD-r²SCAN": 0.01, "HISS": 0.01, "r²SCAN": 0.05}, "Marcus's_barrier_eV": {"HSE06": 0.01, "DD-r²SCAN": 0.01, "HISS": 0.01, "r²SCAN": 0.08}, "emitted_light_eV": {"DD-r²SCAN": 0.29, "HISS": 0.22}, "absorbed_light_that_frees_the_carrier_eV": {"HSE06": 2.58, "DD-r²SCAN": 2.99, "HISS": 3.21, "r²SCAN": 1.72}, "doubts_on_the_cross_section": "A value over 1.7e-14 cm² passes what s-wave scattering allows at 300 K, so it only shows that the capture is very fast.", "direct_multiphonon_cross_section_at_300_K_cm²": {"HSE06": 7.9e-13, "DD-r²SCAN": 6.4e-13, "HISS": 7.2e-13, "r²SCAN": 1.1e-13}, "its_range_among_the_hybrids_in_decades": 0.1, "in_HSE06": {"coupling_eV_per_u½Å": 0.04, "coupling_taken_at": "Ga_Hf–Y_Hf(-1)", "Sommerfeld_factor_at_300_K": 18.0, "coefficient_at_300_K_cm³_per_s": 5.8e-06, "cross_section_cm²": {"150 K": 1.8e-12, "450 K": 4.6e-13}, "its_activation_energy_near_300_K_eV": -0.03}}, "agreement_between_methods": {"the_level_lies": {"in the gap's lower half": "HSE06, DD-r²SCAN, HISS and r²SCAN"}, "the_lower_barrier_on_the_curves_is": {"the hole's": "HSE06, DD-r²SCAN, HISS and r²SCAN"}, "the_electron's_capture_is": {"inverted": "HSE06, DD-r²SCAN, HISS and r²SCAN"}, "the_hole's_capture_is": {"not inverted": "HSE06 and r²SCAN", "inverted": "DD-r²SCAN and HISS"}, "range_of_λ_among_the_hybrids_as_percent_of_its_mean": 13}, "atoms_in_HSE06": {"orbital_that_takes_the_carrier": "By Löwdin's projections at x = 0.5 and one k-point, which can make like atoms differ, it has 59% on O1 (mostly p) and 20% on O6 (mostly p), and 2% on the half of the atoms that is furthest from the defect.", "bonds_and_near_distances_that_change_most_Å_from_-1_to_-2": ["O1–O6 2.36 → 2.66", "O1–Y1 2.514 → 2.296", "Zr1–O1 2.285 → 2.084", "O4–Ga1 2.030 → 2.218", "Zr1–O15 2.210 → 2.362", "Zr1–O13 2.113 → 2.192", "O2–Ga1 1.981 → 2.060"], "columns": "atom | place at x = 0, in Å from the defect's middle | move to x = 1, in Å | moments at x = 0 and 1, in μB | Bader charges likewise", "nearest_atoms": ["Y1 | -1.43 -1.36 -0.08 | 0.03 0.05 -0.02 | 0.01 0.00 | 2.27 2.27", "Ga1 | 1.43 1.36 0.08 | -0.06 -0.17 -0.10 | 0.00 0.00 | 2.05 2.03", "O1 | 0.57 -0.09 -0.91 | -0.15 -0.10 -0.02 | 0.69 0.00 | -0.92 -1.37", "O2 | -0.05 2.29 1.02 | -0.01 -0.04 -0.02 | 0.00 0.00 | -1.37 -1.37", "O3 | 1.81 0.30 1.72 | 0.00 -0.03 -0.04 | 0.00 0.00 | -1.36 -1.36", "O4 | 2.55 2.66 1.17 | -0.01 -0.01 0.00 | 0.00 0.00 | -1.37 -1.37", "O5 | 2.24 2.61 -1.34 | -0.03 -0.03 -0.01 | 0.00 0.00 | -1.38 -1.38", "O6 | 2.91 0.24 -0.85 | 0.13 0.04 -0.01 | 0.21 0.00 | -1.25 -1.36", "O7 | -2.27 0.42 -0.93 | -0.09 -0.01 -0.03 | 0.02 0.00 | -1.38 -1.39", "O8 | -2.83 -2.46 1.20 | 0.00 0.01 0.00 | 0.00 0.00 | -1.39 -1.39", "O9 | -0.81 -0.38 1.84 | -0.01 -0.01 0.03 | 0.00 0.00 | -1.36 -1.36", "O10 | -0.25 -2.73 -1.44 | -0.01 -0.05 0.02 | 0.00 0.00 | -1.41 -1.41", "O11 | -0.09 -2.78 1.18 | 0.01 0.00 0.01 | 0.00 0.00 | -1.39 -1.39", "O12 | -3.04 -2.46 -1.42 | 0.00 0.00 -0.01 | 0.00 0.00 | -1.39 -1.39", "Zr1 | 0.96 -1.40 -2.74 | -0.04 0.09 0.12 | 0.00 0.00 | 2.73 2.73", "O13 | -0.10 -2.73 -3.98 | 0.00 0.02 0.03 | 0.00 0.00 | -1.38 -1.40", "O14 | 5.58 -0.35 -0.89 | 0.06 -0.02 0.01 | 0.01 0.00 | -1.38 -1.38", "O15 | 2.52 -2.39 -3.96 | 0.02 0.00 0.00 | 0.00 0.00 | -1.39 -1.39"]}, "curves_in_HSE06": {"columns": "x | Q in u½Å | the cell's energy in eV above its own minimum, of Ga_Hf–Y_Hf(-1) | of Ga_Hf–Y_Hf(-2). Brackets mark a point that the curve leaves out, as one charge's electrons are changing their state there or before it, and a dash one that wasn't obtained.", "points": ["-1.52 | -4.47 | 2.623 | 7.279", "-1.14 | -3.35 | 1.417 | 5.246", "-0.76 | -2.24 | 0.613 | 3.563", "-0.38 | -1.12 | 0.149 | 2.201", "0.00 | 0.00 | 0.000 | 1.167", "0.25 | 0.74 | 0.060 | 0.664", "0.50 | 1.47 | 0.235 | 0.299", "0.75 | 2.21 | 0.510 | 0.076", "1.00 | 2.94 | (0.837) | 0.000", "1.34 | 3.95 | (1.092) | 0.148", "1.68 | 4.95 | – | 0.613", "2.02 | 5.95 | – | 1.415", "2.36 | 6.95 | – | 2.619"]}, "host_crystal": {"primitive_cell_Å": ["0.0000 5.0511 0.0000", "-0.0077 0.0000 5.0781", "5.2654 0.0000 -0.0080"], "supercell_matrix": [[-2, 1, -1], [1, -2, -1], [-1, -2, 1]], "nearest_image_Å": 12.5, "means_over_directions_in_r²SCAN": {"optical_permittivity": 4.88, "static_permittivity": 23.6, "mean_longitudinal_optical_phonon_meV": 83}, "masses_of_one_band_and_valley_in_HSE06": {"electron": {"density_of_states": 1.8, "harmonic_mean": 1.8}, "hole": {"density_of_states": 2.5, "harmonic_mean": 1.7}}}, "notes_on_the_results": {"notes_with_values_in_HSE06_unless_they_name_another_method": ["Ga_Hf–Y_Hf(-1) is never the lowest charge (a negative U), by at least 0.29 eV: 0 and -2 are equal at 1.39 eV from the valence band's edge.", "The search for starts, in HSE06 or r²SCAN, met a state a little under its own lowest Ga_Hf–Y_Hf(-1), at this charge or another, in which the host had rearranged further or another defect had formed. That state wasn't taken as a start.", "This Ga_Hf–Y_Hf(-2) lies 0.02 eV above the lowest that was found at that charge. The level between the two charges' lowest states is at 1.10 eV from the valence band's edge.", "In the search for starts this pair at -2 lay above its separated parts at every Fermi level, so there it isn't bound, and would last only while they can't move.", "In DD-r²SCAN the carrier changes its orbital on the defect between the minima. The curves keep to one orbital, so barriers beyond that change are less sure."]}, "run_times": ["HSE06 relaxation and search for lower electronic states in our DFT code, 3 runs (144 atoms): 29 to 40 s each on one H100.", "HSE06 in our DFT code: both charges' relaxations, the points of both curves, and the searches for lower electronic states (144 atoms): 238 s on one H100.", "HSE06 relaxation of the perfect supercell, and band edges in the primitive cell, in our DFT code (144 atoms): 24 s on one H200.", "HSE06 electron–phonon couplings with the band edges in our DFT code (144 atoms): 151 s on one H100.", "DD-r²SCAN in our DFT code: both charges' relaxations, the points of both curves, and the searches for lower electronic states (144 atoms): 302 s on one H100.", "DD-r²SCAN relaxation of the perfect supercell, and band edges in the primitive cell, in our DFT code (144 atoms): 24 s on one H200.", "HISS in our DFT code: both charges' relaxations, the points of both curves, and the searches for lower electronic states (144 atoms): 332 s on one H100.", "HISS relaxation of the perfect supercell, and band edges in the primitive cell, in our DFT code (144 atoms): 34 s on one H200.", "r²SCAN in our DFT code: both charges' relaxations, the points of both curves, and the searches for lower electronic states (144 atoms): 1,053 s on 32 vCPUs (Intel Xeon 6975P-C).", "r²SCAN relaxation of the perfect supercell, and band edges in the primitive cell, in our DFT code (144 atoms): 17 s on 32 vCPUs (AMD EPYC)."]}